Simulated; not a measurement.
{"formula": "TaSe5", "space_group": "Cmcm", "property": "surface energy and work function", "of": {"face": "(0 1 0)", "termination": "2 Se, with Se at 1.06 Å beneath it as cut"}, "method": {"name": "r²SCAN+rVV10 on a slab", "program": "dft", "known_error": "In our r²SCAN tests, work functions were 0.2 eV too low on average and up to 0.7 (37 faces of 16 crystals), and five elements' mean surface energies within 21% of measurement; compounds' are untested."}, "notes": ["The surface stress is rough: in our test on one face of a metal, it went from 0.8 to 1.9 N/m with the mesh and the thickness.", "Layers, chains or molecules can stay where the learned potential left them, with forces under the limit, so the outer atoms' moves are unsure.", "The cut breaks no bond between nearest neighbours.", "The slab is bare and stoichiometric. A learned potential (PET-OMat) chose its cut and starting positions, from which r²SCAN+rVV10 relaxed it. A reconstruction may have been missed, and no other thickness was tried.", "The values leave out spin–orbit coupling."], "structure": {"cell": {"a": 3.525, "b": 13.476, "c": 12.545}, "sites": [["Ta", "4c", 0, 0.2001, 0.25], ["Se", "4c", 0, 0.8427, 0.25], ["Se", "8f", 0, 0.2918, 0.063], ["Se", "8f", 0, 0.4215, 0.657]], "relaxed_in": "r²SCAN+rVV10", "starting_structure": "a calculated one from the Alexandria database", "slab": {"atoms": 24, "thickness_A": 13.5, "surface_cell": {"a": 3.52, "b": 12.54, "gamma": 90.0}}}, "values": {"surface_energy_J_per_m2": 0.15, "cleavage_energy_meV_per_A2": 18.5, "work_function_eV": 4.38, "tensile_surface_stress_averaged_over_directions_N_per_m": 0.0, "outer_atoms_move_out_from_slab_middle_A": {"Se": 0.01}}, "ground_state": {"method": "r²SCAN+rVV10", "program": "dft", "energy_above_hull_meV_per_atom": 74, "magnetic_order": "none"}, "run_times": {"this_property": ["The learned potential PET-OMat, first guess at the structure, which DFT may not use (12 atoms): 8 s on 4 vCPUs (Intel Xeon).", "The learned potential PET-OMat, screening and relaxations of candidate slabs, 3 runs (at most 112 atoms): from 97 s (1 face) to 6.8 min (14 faces) on 16 vCPUs, summing to 12 min.", "r²SCAN+rVV10 relaxation in a fixed cell (24 atoms, 33 k-points, cell with vacuum, 6 steps): 75 s on 4 vCPUs (Intel Xeon 6975P-C).", "r²SCAN+rVV10 relaxation in a fixed cell (48 atoms, 18 k-points, cell with vacuum, 9 steps): 9 s on one H100 GPU.", "r²SCAN+rVV10 relaxation in a fixed cell, 2 runs (cell with vacuum): 7.4 min (48 atoms, 22 k-points, 9 steps) and 32 min (96 atoms, 12 k-points, 18 steps) on 16 vCPUs (Intel Xeon).", "r²SCAN+rVV10 single point, 2 runs: 79 s (12 atoms, 800 k-points) and 2.2 min (24 atoms, 80 k-points, cell with vacuum) on 4 vCPUs (Intel Xeon).", "r²SCAN+rVV10 single point (48 atoms, 32 k-points, cell with vacuum): 5 s on one H100 GPU.", "r²SCAN+rVV10 single point, 5 runs: from 56 s (12 atoms, 960 k-points) to 9.0 min (96 atoms, 24 k-points, cell with vacuum) on 16 vCPUs, summing to 23 min.", "r²SCAN+rVV10 single point with band energies (48 atoms, 32 k-points, bands at 17 k-points, cell with vacuum): 3.3 min on 16 vCPUs (Intel Xeon).", "Together these used 21 vCPU-hours and 14 s of an H100.", "These runs were for 4 cuts of its faces together."]}}